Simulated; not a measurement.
{"step": "Al(iPr-amd)(C2H5)2* → Al(iPr-amd)(C2H5)* + C2H5*", "abbreviations": {"iPr-amd": "N,N'-diisopropylacetamidinate, C8H17N2"}, "face": "η₂-CuAl(001)", "about": "Part of a network of reactions for the thermal atomic layer deposition of CuAl on itself. The slab was cut from the crystal at rev-vdW-DF2's lattice (a = 12.064, b = 4.085, c = 6.914 Å), and is 11.3 Å thick, with its lowest 70% of atoms held and Al and Cu outermost. That cell is monoclinic, with β = 124.9°. In rev-vdW-DF2 it had the lowest surface energy of 43 endings of 6 low-index faces that aren't polar, each in its smallest cell, at chemical potentials midway between those of the film's equilibria with its two neighbouring solids. In rev-vdW-DF2's tests of this slab with Cl, CO and an adatom, a finer k-mesh than the energies' moved an energy of adsorption by up to 0.02 eV (1.6%), a wider cell (where the site was the same) by 0.01 eV (1.1%), and more held layers by 0.05 eV (3.6%), where the percentages are of those energies' mean size. The film is taken to be this form of the crystal, though it may grow in another, or be amorphous.", "method": "Plane-wave PAW DFT in our DFT code. rev-vdW-DF2 made the structures and vibrations, from starts that learned potentials proposed, and r²SCAN+rVV10, optB88-vdW and RPBE are single points on those structures. optB88-vdW is close kin to rev-vdW-DF2, so their agreement shows little, and RPBE has no dispersion, so it binds large fragments too weakly. A star marks what is adsorbed. Each fragment is alone in its cell on a clean face, where a film that grows is crowded and rough. Energies are electronic, with no zero-point energy unless they say so. The slab is Al72Cu66, with its lowest 96 atoms held, in a cell of 1.48 nm² by 30 Å, with a dipole correction. Its k-mesh is 2×2 shifted for structures and 3×3 shifted for energies, which are extrapolated from a Gaussian smearing of 0.2 eV. Each energy had a search for lower electronic states. rev-vdW-DF2's also tested for a magnet, and the other methods have spin only where it found one. Wavenumbers are with the slab held still, so by the reduced mass the stretch of a bond to one of its atoms is too low, by up to about half where that atom is much the lighter. Reactants and products are each at their lowest found, and apart, from runs that aren't among those timed here. Free molecules and solids were relaxed in rev-vdW-DF2 too, in cells and meshes of their own, and each method has one cutoff for them and the slab. Atoms count as bonded within 1.22 times the sum of their covalent radii plus 0.1 Å, and hollows of different stacking aren't told apart.", "search": "The learned potential PET-MAD began 18 scans and 40 guesses with the bonds half made, and refined the lowest, which it also tried at 24 other places. Another learned potential climbed from 32 copies of the lowest tops. DFT tried 4 of the lowest paths, and a lower one may exist. Moves between sites and conformers are taken to be faster than the step. One calculator jumped between all these structures, which is the likely cause of any warning on its trajectory's energy.", "known_errors": ["Against 15 barriers of small molecules on Ru, Rh, Ir and NiAl, derived from measurements (three are those of functionals that match molecular beams, one of them RPBE), the mean absolute error was 0.41 eV (46% of the mean size) in rev-vdW-DF2, 0.50 (55%) in r²SCAN+rVV10, 0.35 (39%) in optB88-vdW and 0.16 (18%) in RPBE. On average rev-vdW-DF2 put the 7 from the gas 0.56 eV (77%) too low, the 5 splittings on the surface 0.29 eV (31%) too low and the 3 recombinations 0.28 eV (22%) too high. In rev-vdW-DF2, 29 differences between them of over 0.2 eV (0.87 on average) were 58% off, and 86% had the right sign. So rev-vdW-DF2 missed our pass mark (0.2 eV and 25%, with differences under 50% off and 85% right in sign). RPBE met it. Trends between faces are barely tested. No measured case had a halogen, a precursor or a large ligand, or was on Mo or a silicide.", "In all 26 whole reactions that were checked against tabulated enthalpies (of metal halides, carbonyls and RuO₄), all four methods put the way from the gaseous precursor to the film too far uphill, by a mean 1.6 to 1.9 eV a molecule (47% to 57% of the mean size). Their spread doesn't show this error, and how it's shared among the steps is unknown.", "A random 162 steps were searched again on PET-MAD alone, about three times as hard and from another seed. In rev-vdW-DF2 its top was over 0.1 eV lower (about 14% of a typical barrier) in 24, and that much higher in 11. Only 10 of the lower ones were converged saddles that lead to the products, and those were at most 0.5 eV lower.", "As a test of the program alone, VASP made r²SCAN+rVV10 single points on the same structures for 1099 steps of smaller fragments without spin. Its barriers differed from our DFT code's by a mean 0.004 eV (0.6% of their mean size), and by at most 0.03."], "outcome": "The top is a saddle that was converged on DFT's forces, with a negative curvature along its mode. DFT relaxations from its two sides gave the structures before and after it. Those could stop at 0.05 eV/Å, so either may be a shelf and no true minimum.", "top_above_the_reactants_eV": {"rev-vdW-DF2": 0.12, "r²SCAN+rVV10": -0.02, "optB88-vdW": 0.23, "RPBE": -0.15, "range": "0.38 eV, 292% of their mean size (0.25 eV without RPBE)"}, "top_above_the_free_molecule_eV": {"rev-vdW-DF2": -1.13, "r²SCAN+rVV10": -1.34, "optB88-vdW": -1.29, "RPBE": 1.12, "range": "2.46 eV, 202% of their mean size (0.21 eV without RPBE)", "signs": "differ, but only by RPBE's"}, "reaction_energy_eV": {"rev-vdW-DF2": -1.22, "r²SCAN+rVV10": -1.27, "optB88-vdW": -1.18, "RPBE": -1.33, "range": "0.15 eV, 12% of their mean size (0.09 eV without RPBE)", "signs": "agree"}, "rates": {"about": "By transition-state theory, at kT/h over the highest in free energy of the top and the two sides, with no tunnelling, diffusion or count of equivalent paths. Where two fragments meet, a constant is per site, and is to be multiplied by both coverages. The adsorbate's atoms vibrate harmonically on a rigid slab, with imaginary modes and those under 50 cm⁻¹ raised to that, which understates the entropy of what is loosely bound.", "°C": [200, 300, 400], "forward": {"rev-vdW-DF2_zero_point_change_to_the_top_eV": 0.04, "rev-vdW-DF2_prefactor_over_the_top_at_300_°C_per_s": "4.8e+13", "log10_rate_constant_per_s": {"rev-vdW-DF2": [11.9, 12.3, 12.5], "r²SCAN+rVV10": [13.0, 13.1, 13.1], "optB88-vdW": [10.8, 11.4, 11.7], "RPBE": [13.0, 13.1, 13.1], "range": [2.2, 1.7, 1.4], "range_without_RPBE": [2.2, 1.7, 1.4]}}, "backward": {"rev-vdW-DF2_zero_point_change_to_the_top_eV": 0.06, "rev-vdW-DF2_prefactor_over_the_top_at_300_°C_per_s": "2.0e+13", "log10_rate_constant_per_s": {"rev-vdW-DF2": [-1.6, 1.1, 2.9], "r²SCAN+rVV10": [-1.1, 1.4, 3.1], "optB88-vdW": [-2.3, 0.4, 2.4], "RPBE": [-1.8, 0.8, 2.6], "range": [1.2, 1.0, 0.7], "range_without_RPBE": [1.2, 1.0, 0.7]}}, "from_the_gas": {"about": "Of an ideal gas that is trapped at every collision, and then either leaves or takes this step, on 15 sites a nm².", "collisions_per_site_and_s_at_10_Pa": [5400.0, 4900.0, 4500.0], "log10_chance_per_collision": {"rev-vdW-DF2": [0.0, -0.2, -1.0], "r²SCAN+rVV10": [0.0, 0.0, -0.2], "optB88-vdW": [0.0, 0.0, -0.2], "RPBE": [-23.6, -21.1, -19.3], "range": [23.6, 21.1, 19.1], "range_without_RPBE": [0.0, 0.2, 0.8]}}}, "in_rev-vdW-DF2": {"apart": {"Al(iPr-amd)(C2H5)2*": "C to 1 Al; N to 1 Al (×2)", "Al(iPr-amd)(C2H5)*": "Al to 2 Al and 1 Cu; C to 1 Al; N to 1 Al (×2)", "C2H5*": "C to 1 Al"}, "along_the_path": {"before": {"eV_against_the_top_on_the_structures_mesh": -0.07, "parting_Al1–C2_Å": 2.27, "bonded": "Al to 2 Al and 1 Cu; C to 1 Al; N to 1 Al"}, "top": {"eV_against_the_top_on_the_structures_mesh": 0.0, "parting_Al1–C2_Å": 2.81, "bonded": "Al to 2 Al and 1 Cu; C to 1 Al; N to 1 Al"}, "after": {"eV_against_the_top_on_the_structures_mesh": -0.01, "parting_Al1–C2_Å": 3.06, "bonded": "Al to 2 Al and 1 Cu; C to 1 Al; N to 1 Al"}}, "at_the_top": {"bonds_to_the_slab_Å": {"Al1–Cu(s)": [2.44], "Al1–Al(s)": [2.84, 2.94], "C2–Al(s)": [2.06], "N21–Al(s)": [2.08]}, "own_bonds_Å": {"C2–C5": 1.53, "Al1–C9": 2.0, "C9–C12": 1.53, "Al1–C20": 2.55, "C16–C20": 1.5, "Al1–N21": 2.37, "C20–N21": 1.37, "N21–C22": 1.5, "C22–C24": 1.53, "C22–C28": 1.53, "Al1–N32": 1.98, "C20–N32": 1.32, "N32–C33": 1.49, "C33–C35": 1.54, "C33–C39": 1.53}, "bader_charge_e": -0.5, "bader_charges_e": {"Al1": 1.98, "C2": -0.65, "C5": 0.02, "C9": -0.62, "C12": 0.03, "C16": 0.02, "C20": 0.98, "N21": -1.4, "C22": 0.31, "C24": 0.0, "C28": 0.02, "N32": -1.35, "C33": 0.33, "C35": 0.0, "C39": 0.03}, "work_function_eV": {"clean": 4.1, "with_it": 3.19}, "d_band_centre_of_the_bonded_atoms_when_clean_eV": -3.42, "largest_move_of_a_slab_atom_Å": 0.35, "wavenumbers_cm-1": "47i 50 54 63 78 82 88 95 104 114 131 139 143 157 168 176 185 196 205 220 222 225 236 240 247 254 271 275 307 339 372 395 417 426 428 441 492 555 558 573 581 604 696 762 800 861 870 892 894 909 916 925 929 931 938 978 983 989 1010 1038 1096 1102 1119 1122 1141 1148 1158 1167 1196 1213 1282 1297 1302 1340 1343 1346 1350 1354 1360 1366 1373 1390 1397 1399 1413 1421 1427 1428 1431 1433 1434 1437 1440 1443 1448 1450 1454 1467 1524 2754 2877 2891 2909 2926 2928 2930 2935 2940 2942 2951 2953 2954 2964 2971 2974 2983 2996 2997 2997 3007 3010 3012 3022 3035 3054 3119", "structure_Å": "Al1 0.00 0.00 2.24; C2 0.20 -2.80 2.29; H3 -0.33 -2.18 3.02; H4 -0.46 -3.69 2.17; C5 1.54 -3.21 2.92; H6 1.41 -3.61 3.94; H7 2.25 -2.37 2.98; H8 2.04 -4.00 2.32; C9 1.12 0.13 3.88; H10 1.19 -0.87 4.33; H11 0.56 0.74 4.62; C12 2.53 0.70 3.67; H13 2.51 1.70 3.22; H14 3.10 0.77 4.61; H15 3.11 0.07 2.98; C16 -3.24 1.53 3.98; H17 -3.61 0.72 4.61; H18 -2.85 2.32 4.63; H19 -4.09 1.95 3.41; C20 -2.18 1.06 3.03; N21 -1.39 1.92 2.33; C22 -1.15 3.31 2.83; H23 -0.52 3.75 2.03; C24 -2.39 4.22 2.92; H25 -2.89 4.18 3.89; H26 -3.13 3.98 2.14; H27 -2.06 5.26 2.76; C28 -0.31 3.37 4.10; H29 -0.79 2.87 4.96; H30 0.67 2.90 3.94; H31 -0.14 4.42 4.37; N32 -1.88 -0.22 2.84; C33 -2.63 -1.37 3.40; H34 -2.35 -2.21 2.74; C35 -4.16 -1.29 3.35; H36 -4.52 -0.66 2.52; H37 -4.61 -0.92 4.28; H38 -4.56 -2.30 3.17; C39 -2.15 -1.70 4.82; H40 -2.62 -2.63 5.16; H41 -1.06 -1.83 4.87; H42 -2.42 -0.90 5.53; Cu(s) 1.05 0.27 0.06; Al(s) -1.02 1.80 0.28; Al(s) 0.40 -2.20 0.33"}}, "notes": ["Whatever has over nine atoms other than H is in a wider cell than the rest. Each energy is taken against its own cell's clean slab.", "In RPBE the reactant lies above the free molecule at this structure, so that method's rates here mean little.", "No barrier was sought between the gas and its adsorbed state.", "In RPBE the top lies below the reactants or the products, so the barrier is only the rise to the higher of those."], "run_times": ["a search for a fragment's poses with the learned potential PET-MAD (180 atoms): 2,991 s on 16 vCPUs (Intel Xeon).", "a search for a step's saddles with the learned potential PET-MAD (180 atoms): 1,937 s on 16 vCPUs (Intel Xeon).", "rev-vdW-DF2 search for a saddle and its ends in our DFT code, with the learned potential PET-MAD choosing the steps, 2 runs (180 atoms): 484 to 1,387 s each on 16 vCPUs (AMD EPYC).", "rev-vdW-DF2 relaxation of a slab in our DFT code (138 atoms): 83 s on 16 vCPUs (AMD EPYC).", "rev-vdW-DF2 single point on a slab in our DFT code, with a search for lower electronic states, 2 runs (138 atoms): 58 to 892 s each on 16 vCPUs (AMD EPYC, Intel Xeon).", "r²SCAN+rVV10 single point on a slab in our DFT code, with a search for lower electronic states, 2 runs (138 to 180 atoms): 311 to 1,327 s each on 16 vCPUs (AMD EPYC, Intel Xeon).", "optB88-vdW single point on a slab in our DFT code, with a search for lower electronic states, 2 runs (138 to 180 atoms): 137 to 238 s each on 16 vCPUs (AMD EPYC, Intel Xeon).", "RPBE single point on a slab in our DFT code, with a search for lower electronic states, 2 runs (138 to 180 atoms): 94 to 166 s each on 16 vCPUs (AMD EPYC, Intel Xeon).", "searches for saddles and their ends with a learned potential, and not DFT (180 atoms): 37 s on one shared H100.", "a run of our DFT code that needed more memory (180 atoms): 654 s on 16 vCPUs (AMD EPYC).", "rev-vdW-DF2 single point on a slab in our DFT code, with a search for lower electronic states (180 atoms): 560 s on 32 vCPUs (AMD EPYC).", "rev-vdW-DF2 force constants of an adsorbate by finite differences in our DFT code, 7 runs (180 atoms): 1,200 to 2,695 s each on 16 vCPUs (AMD EPYC, Intel Xeon)."]}